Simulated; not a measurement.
{"material": "amorphous SiO₂/largely crystalline HfO₂ with an oxide layer of 75% B and 25% Ba", "family": "dipole layers between amorphous silica and largely crystalline hafnia", "design": {"dopant": "B", "codopant": "Ba", "share": 25}, "added_cations_1e14_per_cm2": {"B": 5.44, "Ba": 1.81}, "method": "Learned potentials made this structure. NEP89 quenched the two films, and PET-MAD relaxed them, and then, with every mass set to 25 u, melted the middle of the stack at 5000 K, held it at 3200 K for 4.5 ps, cooled it to 1400 K in 9 ps and then to 100 K, and relaxed it. r²SCAN at 500 eV (PAW, Γ point, dipole correction) then relaxed it for up to 12 steps, towards 0.12 eV/Å. Atoms tagged 0 stayed where the potentials put them, and those tagged 2 moved as one body. The undoped stacks' and crystalline oxides' values were calculated beforehand in the DFT code, with the same PAW files. A threshold shift is the vacuum step of a blank, which is the same stack with a layer of HfO₂, less this stack's.", "check_against_measurements": "This method missed its check: for six elements, differences between mean shifts were 0.32 V off, where 0.25 was allowed and predicting no change gives 0.44. That supports a large change's direction, and not its size. The other quantities are unchecked. No measured shift was compared for B. No measured shift was compared for Ba.", "limits": "There is no silicon channel, gate metal or fixed charge, and the layer was put at the interface by hand. The potentials have no explicit long-range electrostatics. PET-MAD's energies favour large dipoles more than r²SCAN's do, so it probably exaggerates differences between layers. The slab's free faces can set its gap. The melt's height is fixed by an assumed volume for each oxide, which the added thickness mostly repeats.", "note": "This is one small glass. Its step scatters from glass to glass by 0.6 to 1.2 V, depending on the layer, so only the mean of many is a prediction. A state's shares are as the DFT code divides it among the atoms, and another division would give other shares.", "zero_of_the_shifts": "The blank only adds HfO₂ to HfO₂, which should shift nothing, yet its vacuum step lies 0.26 ± 0.05 V from that of the stack with no layer, for an unknown cause. So the zero of these shifts is unsure by about that much, and those from the blank were mostly more negative than the measured ones.", "threshold_shift_of_all_cells_V": {"mean": -0.662, "standard_error": 0.083, "cells": 128, "mean_from_the_stack_with_no_layer": -0.397}, "r2SCAN": {"vacuum_step_hafnia_less_silica_eV": -0.58, "slab_gap_eV": 4.099, "highest_filled_state_shares": {"O": 0.93, "Si": 0.0, "Hf": 0.02, "B": 0.04, "Ba": 0.01}, "lowest_empty_state_shares": {"O": 0.4, "Si": 0.0, "Hf": 0.6, "B": 0.0, "Ba": 0.0}, "threshold_shift_V": -1.122, "largest_force_left_eV_per_angstrom": 0.091, "dopants": {"B": {"effective_coordination_number": 3.1, "oxygen_bond_angstrom": 1.395, "share_of_its_oxygens_on_Si": 0.11, "share_of_its_oxygens_on_Hf": 0.78}, "Ba": {"effective_coordination_number": 4.49, "oxygen_bond_angstrom": 2.681, "share_of_its_oxygens_on_Si": 0.1, "share_of_its_oxygens_on_Hf": 0.8}}, "Si_O_Si_bridges": 47, "oxygens_on_one_Si": 2, "O_O_bonds": 0}, "structure_from_the_learned_potentials": {"cell_angstrom": [10.5, 10.5, 29.0], "elements": "O O O O O Si Si Si Si O Si Si O O O O O O O O Si Si O O Si Si O O O O Si O O Si Si O O Si O O Si Si Si Si O Si O O O O O O Si Si O O O Si O O O O O Si O O O O O Si O O Hf O Hf Hf Hf Hf O O O O O O O O O O O Hf O O O O O O O O O O O O O O Hf Hf Hf O O O O O Hf Hf Hf O O O O O Hf Hf Hf Hf Hf Hf O Hf O Hf Hf O O O O O Hf Hf O O Hf O O O B B O O B Ba O O O B O O B B Ba O O O O", "tags": "0110100111100100111001010110001111000011111110111000011100000000001110012211112111212112212221211212122112122121212112121221222211221111212221121111111111111111111", "positions_angstrom": [[1.5, 6.109, 8.682], [10.175, 2.186, 11.832], [0.091, 10.032, 11.928], [9.453, 1.032, 5.355], [10.046, 7.562, 12.285], [4.208, 8.184, 6.36], [9.647, 2.476, 6.15], [9.097, 6.382, 11.637], [0.646, 8.542, 11.523], [3.626, 9.387, 10.434], [7.67, 3.719, 9.509], [3.072, 6.487, 8.548], [7.533, 4.379, 8.051], [9.626, 4.92, 12.164], [8.498, 3.562, 5.736], [2.8, 2.696, 7.674], [2.38, 1.703, 10.022], [1.327, 3.924, 10.963], [4.946, 7.712, 11.961], [9.347, 2.106, 7.713], [7.524, 4.675, 6.465], [10.23, 3.701, 11.232], [7.769, 8.031, 7.793], [4.038, 3.668, 10.867], [6.704, 9.218, 7.823], [0.167, 6.999, 9.046], [7.562, 6.73, 12.136], [3.265, 4.152, 5.59], [8.193, 6.123, 6.08], [9.105, 8.671, 5.553], [2.608, 2.896, 11.122], [6.194, 2.712, 12.174], [9.45, 0.519, 9.804], [6.809, 1.491, 11.291], [9.963, 10.041, 5.866], [0.976, 9.902, 5.347], [5.645, 8.907, 6.638], [2.952, 1.328, 8.538], [5.638, 0.412, 11.133], [2.674, 2.385, 12.648], [5.994, 6.724, 12.716], [3.554, 7.948, 11.165], [9.61, 0.727, 11.393], [5.502, 4.034, 11.495], [9.459, 6.411, 10.021], [2.338, 2.895, 6.117], [8.077, 0.722, 11.966], [3.539, 6.738, 10.081], [6.59, 4.571, 10.398], [3.351, 7.867, 7.713], [0.69, 3.065, 5.985], [9.98, 10.101, 7.488], [4.397, 5.188, 6.228], [4.914, 10.176, 9.904], [5.933, 9.12, 9.238], [5.39, 5.203, 12.608], [5.934, 4.643, 6.025], [2.359, 10.478, 5.962], [3.961, 5.355, 7.796], [3.424, 9.337, 5.54], [2.252, 0.192, 7.594], [2.692, 1.472, 5.367], [4.458, 0.77, 8.802], [8.807, 7.499, 6.686], [10.143, 7.243, 7.55], [4.354, 6.725, 5.613], [0.604, 8.322, 9.905], [9.232, 3.75, 9.952], [7.212, 2.165, 9.832], [9.003, 0.622, 8.27], [7.481, 0.161, 7.84], [2.13, 8.046, 11.988], [3.994, 4.969, 23.225], [5.144, 3.218, 23.649], [8.204, 8.581, 19.45], [3.033, 10.024, 15.297], [0.619, 10.224, 18.055], [0.552, 3.229, 18.262], [10.394, 3.227, 23.653], [1.66, 10.246, 19.946], [1.718, 6.691, 19.984], [1.637, 3.147, 20.031], [2.702, 3.225, 23.6], [1.85, 1.533, 18.017], [5.464, 4.969, 21.836], [9.383, 3.122, 19.688], [8.698, 0.228, 15.826], [5.463, 8.47, 21.833], [10.39, 10.226, 23.648], [5.688, 10.499, 18.102], [7.948, 10.225, 23.599], [7.99, 8.474, 21.642], [5.465, 1.472, 21.83], [9.439, 10.268, 19.597], [2.699, 10.222, 23.596], [4.527, 10.275, 16.586], [4.224, 6.914, 19.157], [2.743, 1.477, 21.641], [8.971, 4.97, 15.823], [2.741, 8.476, 21.636], [5.944, 7.159, 14.264], [5.141, 10.221, 23.646], [5.138, 6.719, 23.648], [2.193, 4.654, 18.042], [5.962, 6.486, 17.976], [1.329, 10.227, 22.123], [3.126, 1.538, 19.583], [7.992, 4.973, 21.644], [10.39, 6.723, 23.649], [4.167, 10.158, 19.433], [7.947, 6.728, 23.599], [0.386, 6.306, 16.29], [6.582, 3.221, 22.124], [8.317, 1.43, 19.562], [1.332, 3.228, 22.125], [7.589, 6.831, 16.529], [6.907, 6.58, 19.892], [7.994, 1.476, 21.642], [6.891, 10.343, 20.005], [7.951, 3.225, 23.6], [8.446, 5.01, 19.591], [3.992, 8.47, 23.222], [9.242, 8.474, 23.227], [0.414, 6.898, 18.294], [6.578, 6.721, 22.124], [9.245, 4.973, 23.228], [2.698, 6.726, 23.592], [3.997, 1.471, 23.224], [9.729, 8.546, 17.852], [3.285, 5.046, 19.583], [6.58, 10.222, 22.123], [0.213, 8.476, 21.837], [10.111, 5.028, 18.411], [4.97, 1.981, 18.491], [1.827, 8.442, 18.066], [6.683, 3.194, 19.876], [9.246, 1.476, 23.228], [3.031, 8.482, 19.606], [0.215, 1.48, 21.837], [2.743, 4.971, 21.639], [1.327, 6.725, 22.12], [6.564, 8.58, 18.163], [4.205, 3.267, 20.19], [0.213, 4.975, 21.835], [5.336, 3.24, 19.222], [8.066, 5.585, 16.638], [9.384, 6.899, 19.738], [9.742, 1.458, 17.666], [2.881, 1.364, 13.581], [9.257, 8.425, 15.171], [4.826, 6.512, 16.264], [7.507, 4.936, 17.761], [7.445, 1.115, 17.687], [4.83, 7.329, 15.151], [1.233, 9.992, 16.123], [0.552, 3.864, 16.202], [8.624, 0.939, 16.905], [10.35, 5.03, 16.11], [3.226, 4.069, 15.811], [2.819, 0.038, 13.317], [5.057, 4.539, 18.481], [3.146, 1.676, 14.889], [3.832, 8.19, 14.878]]}, "structure_after_r2SCAN": {"cell_angstrom": [10.5, 10.5, 29.0], "elements": "O O O O O Si Si Si Si O Si Si O O O O O O O O Si Si O O Si Si O O O O Si O O Si Si O O Si O O Si Si Si Si O Si O O O O O O Si Si O O O Si O O O O O Si O O O O O Si O O Hf O Hf Hf Hf Hf O O O O O O O O O O O Hf O O O O O O O O O O O O O O Hf Hf Hf O O O O O Hf Hf Hf O O O O O Hf Hf Hf Hf Hf Hf O Hf O Hf Hf O O O O O Hf Hf O O Hf O O O B B O O B Ba O O O B O O B B Ba O O O O", "tags": "0110100111100100111001010110001111000011111110111000011100000000001110012211112111212112212221211212122112122121212112121221222211221111212221121111111111111111111", "positions_angstrom": [[1.5, 6.109, 8.682], [10.209, 2.184, 11.808], [0.117, 10.036, 11.91], [9.453, 1.032, 5.355], [10.088, 7.554, 12.228], [4.208, 8.184, 6.36], [9.647, 2.476, 6.15], [9.142, 6.374, 11.587], [0.668, 8.551, 11.478], [3.639, 9.383, 10.424], [7.689, 3.71, 9.504], [3.072, 6.487, 8.548], [7.533, 4.379, 8.051], [9.651, 4.919, 12.139], [8.498, 3.562, 5.736], [2.8, 2.696, 7.674], [2.373, 1.705, 10.009], [1.356, 3.93, 10.96], [4.967, 7.705, 11.961], [9.347, 2.106, 7.713], [7.524, 4.675, 6.465], [10.26, 3.7, 11.221], [7.769, 8.031, 7.793], [4.06, 3.681, 10.802], [6.704, 9.218, 7.823], [0.187, 7.01, 9.032], [7.585, 6.708, 11.921], [3.265, 4.152, 5.59], [8.193, 6.123, 6.08], [9.105, 8.671, 5.553], [2.637, 2.902, 11.103], [6.189, 2.72, 12.159], [9.452, 0.507, 9.802], [6.822, 1.498, 11.29], [9.963, 10.041, 5.866], [0.976, 9.902, 5.347], [5.645, 8.907, 6.638], [2.952, 1.328, 8.538], [5.665, 0.41, 11.119], [2.764, 2.368, 12.603], [6.089, 6.723, 12.616], [3.576, 7.953, 11.169], [9.625, 0.734, 11.391], [5.51, 4.037, 11.457], [9.51, 6.389, 9.983], [2.338, 2.895, 6.117], [8.095, 0.749, 11.968], [3.542, 6.746, 10.079], [6.601, 4.563, 10.37], [3.351, 7.867, 7.713], [0.69, 3.065, 5.985], [9.98, 10.101, 7.488], [4.397, 5.188, 6.228], [4.924, 10.178, 9.903], [5.936, 9.116, 9.234], [5.42, 5.213, 12.569], [5.934, 4.643, 6.025], [2.359, 10.478, 5.962], [3.961, 5.355, 7.796], [3.424, 9.337, 5.54], [2.252, 0.192, 7.594], [2.692, 1.472, 5.367], [4.458, 0.77, 8.802], [8.807, 7.499, 6.686], [10.143, 7.243, 7.55], [4.354, 6.725, 5.613], [0.632, 8.344, 9.865], [9.252, 3.742, 9.941], [7.226, 2.16, 9.824], [9.003, 0.622, 8.27], [7.481, 0.161, 7.84], [2.145, 8.067, 11.987], [5.031, 5.149, 23.084], [6.181, 3.398, 23.508], [9.184, 8.754, 19.322], [3.81, 10.235, 15.255], [1.569, 10.422, 18.024], [1.554, 3.403, 18.123], [11.431, 3.408, 23.512], [2.684, 10.441, 19.837], [2.744, 6.858, 19.835], [2.662, 3.322, 19.886], [3.739, 3.406, 23.459], [2.845, 1.69, 17.884], [6.502, 5.149, 21.694], [10.391, 3.296, 19.534], [9.637, 0.476, 15.616], [6.5, 8.651, 21.692], [11.428, 10.407, 23.507], [6.664, 10.67, 17.892], [8.986, 10.405, 23.458], [9.028, 8.655, 21.5], [6.502, 1.652, 21.69], [10.44, 10.465, 19.484], [3.736, 10.403, 23.455], [5.46, 10.487, 16.397], [5.251, 7.091, 19.093], [3.78, 1.658, 21.5], [9.983, 5.233, 15.66], [3.778, 8.656, 21.495], [6.276, 7.113, 14.146], [6.178, 10.402, 23.505], [6.176, 6.9, 23.507], [3.232, 4.779, 17.904], [6.932, 6.685, 17.832], [2.366, 10.408, 21.982], [4.144, 1.721, 19.447], [9.029, 5.154, 21.503], [11.427, 6.904, 23.508], [5.166, 10.324, 19.237], [8.984, 6.908, 23.458], [1.41, 6.501, 16.199], [7.62, 3.402, 21.983], [9.288, 1.627, 19.404], [2.37, 3.408, 21.984], [8.371, 6.968, 16.166], [7.93, 6.794, 19.742], [9.031, 1.657, 21.502], [7.891, 10.519, 19.848], [8.988, 3.405, 23.459], [9.474, 5.207, 19.448], [5.029, 8.651, 23.081], [10.279, 8.654, 23.086], [1.417, 7.094, 18.189], [7.616, 6.901, 21.983], [10.282, 5.154, 23.087], [3.735, 6.906, 23.451], [5.034, 1.651, 23.083], [10.675, 8.715, 17.745], [4.308, 5.211, 19.448], [7.617, 10.403, 21.982], [1.251, 8.656, 21.696], [11.142, 5.212, 18.291], [5.971, 2.159, 18.338], [2.802, 8.655, 17.96], [7.703, 3.356, 19.718], [10.283, 1.657, 23.087], [4.048, 8.652, 19.471], [1.252, 1.66, 21.696], [3.78, 5.151, 21.498], [2.365, 6.905, 21.979], [7.566, 8.755, 17.991], [5.237, 3.439, 20.061], [1.25, 5.156, 21.694], [6.351, 3.414, 19.078], [9.004, 5.814, 16.411], [10.406, 7.083, 19.63], [10.71, 1.627, 17.516], [3.31, 1.43, 13.487], [10.333, 8.665, 15.1], [5.533, 6.751, 16.337], [8.55, 5.222, 17.613], [8.419, 1.287, 17.523], [5.371, 7.455, 15.175], [2.034, 10.176, 16.062], [1.524, 4.059, 16.088], [9.594, 1.134, 16.728], [11.345, 5.242, 16.003], [4.23, 4.194, 15.686], [3.287, 0.086, 13.291], [6.089, 4.714, 18.344], [3.862, 1.838, 14.677], [4.38, 8.332, 14.944]]}, "run_times": ["melt and quench of 2 cells with the learned potential PET-MAD, 64 runs (163 atoms): 2,264 to 5,945 s each on 4 vCPUs (AMD EPYC, Intel Xeon).", "r²SCAN relaxation, 128 runs (163 atoms): 100 to 1,123 s each on 16 vCPUs (AMD EPYC, Intel Xeon).", "HSE06 single point, 4 runs (163 atoms): 363 to 443 s each on 16 vCPUs (AMD EPYC)."]}